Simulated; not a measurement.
{"material": "amorphous Zr₅₈Nb₂₆Al₁₆ oxide", "family": "amorphous high-κ oxides", "design": {"base": "Zr", "second": "Nb", "second_percent": 26, "third": "Al", "third_percent": 16, "fourth": null, "fourth_percent": 0, "nitrogen": 0}, "nominal_atomic_percent": {"Al": 5.25, "Nb": 8.52, "O": 67.21, "Zr": 19.02}, "method": "One cell of this glass, which learned potentials quenched from the melt and DFT then relaxed. One cell's values scatter about the glass's. Springs kept the hot anions from pairing. So fast a quench leaves more disorder than a real glass has, and the composition may really crystallise or unmix. VASP then calculated the cells in r²SCAN+rVV10 at one k-point, without spin. A cell counts as relaxed if no force is over 0.15 eV/Å. A learned potential proposes how the ions follow a strain or a field, and directions in which it slides are pinned. That can leave one cell's modulus a fifth too high. The moduli are Voigt's averages, an upper bound. Neighbours are counted within 1.32 times the cation's usual distance to its three nearest anions, and their means are over the cations. The mean bond length averages each kind of bond's median. The formation energy is from the elements' crystals and molecules, whose runs had their own cutoff and k-meshes, with no correction. The electrons' responses are plain r²SCAN's. The spectrum is of independent electrons on a finer mesh, with the empty bands raised by HSE06's shift. Tauc's line is fitted where α is 30,000 to 200,000 per cm, and no gap is given where it ends well below the cells' lowest transitions. The index is at 633 nm, from ε∞ in a finite field, with that spectrum's dispersion.", "check_against_measurements": {"summary": "Against measurements on dense films and bulk glasses of oxides and oxynitrides, this method's mean error, and its root-mean-square error in a change, were: density 1% low and 5% (45 cases); Young's modulus 18% low and 21% (29 cases); index 1% high and 3% (34 cases); dielectric constant κ 3% low and 37% (76 cases); Tauc gap 13% low and 23% (31 cases, and 1 with no value). Over amorphous materials of all sorts, they were 1% high and 2% for 50 bond lengths, and 1% high and 13% for 53 coordination numbers. No formation energy or thermal conductivity was compared.", "properties": {"density": {"bar": "met", "least_change_taken_as_resolved": "12%"}, "Young's modulus": {"bar": "missed, with an error in a change of 21% (23% among films), against a bar of 11% and 64% for predicting no change", "least_change_taken_as_resolved": "26%"}, "refractive index": {"bar": "missed, with an error in a change of 4.1% among films, against a bar of 3.5% and 19% for predicting no change", "least_change_taken_as_resolved": "7%"}, "dielectric constant κ": {"bar": "missed, with an error in a change of 37% (45% among films), against a bar of 15% and 90% for predicting no change", "least_change_taken_as_resolved": "57%"}, "Tauc gap": {"bar": "missed, with an error in a change of 23%, against a bar of 9% and 39% for predicting no change", "least_change_taken_as_resolved": "26%"}, "mean bond length": {"bar": "missed, with an error in a change of 2.7% among films, against a bar of 2% and 22% for predicting no change", "least_change_taken_as_resolved": "4%"}, "mean coordination number": {"bar": "missed, with an error in a change of 13% (15% among films), against a bar of 10% and 69% for predicting no change", "least_change_taken_as_resolved": "17%"}}}, "known_limit": "In the comparison with measurements, five of nine films with much La or Zr had a calculated κ of 1.6 to 1.8 times the measured one, though two of LaLuO₃ had a third too little. So a rise in κ that comes from adding either may not be real.", "atoms_in_the_cell": {"Al": 5, "Nb": 9, "O": 68, "Zr": 19}, "density_g_per_cm3": 5.144, "youngs_modulus_gpa": 128.169, "mean_coordination": 6.242, "mean_bond_length_angstrom": 2.069, "formation_energy_ev_per_atom": -3.371, "static_dielectric_constant": 24.554, "refractive_index": 2.196, "tauc_gap_ev": 4.054, "bulk_modulus_gpa": 125.291, "shear_modulus_gpa": 48.202, "electronic_dielectric_constant": 4.627, "hse06_gap_between_levels_at_gamma_ev": 4.085, "failures": [], "structure_from_the_learned_potential": {"cubic_cell_side_angstrom": 10.712, "positions_angstrom": {"Al": [[4.085, 7.295, 3.66], [2.662, 0.171, 3.022], [7.145, 5.179, 3.134], [2.165, 5.327, 10.485], [6.347, 9.28, 4.398]], "Nb": [[0.642, 4.943, 5.266], [4.283, 7.736, 9.597], [0.194, 0.7, 0.689], [9.395, 8.345, 10.068], [8.604, 0.316, 3.373], [0.827, 7.227, 7.518], [10.147, 4.728, 8.986], [3.349, 9.304, 6.086], [1.914, 3.314, 2.775]], "O": [[5.891, 8.341, 8.348], [9.006, 3.537, 8.033], [3.434, 8.694, 7.944], [0.826, 6.261, 0.589], [2.764, 0.248, 6.973], [7.677, 9.25, 3.117], [2.841, 2.969, 7.282], [7.105, 8.182, 5.618], [2.163, 6.472, 8.886], [3.791, 4.166, 9.938], [6.155, 3.718, 3.384], [0.557, 9.044, 8.246], [5.444, 8.274, 3.173], [10.683, 6.675, 4.698], [8.655, 6.985, 0.596], [7.511, 6.009, 7.242], [1.164, 4.216, 9.314], [6.193, 5.929, 1.698], [8.371, 4.262, 2.139], [9.403, 1.76, 4.248], [9.291, 4.578, 5.216], [2.345, 3.9, 4.728], [3.847, 3.135, 2.78], [4.795, 6.192, 8.634], [7.243, 2.921, 6.14], [4.917, 4.981, 6.615], [2.412, 4.428, 1.314], [2.038, 5.761, 6.446], [7.964, 9.268, 0.362], [8.192, 0.607, 6.703], [6.513, 5.709, 4.792], [5.063, 9.943, 5.644], [0.149, 0.874, 6.595], [10.066, 6.759, 9.127], [1.561, 8.259, 6.018], [10.701, 7.744, 2.394], [0.083, 9.185, 0.135], [2.803, 8.898, 10.331], [4.099, 5.594, 3.297], [0.839, 0.692, 9.657], [1.121, 2.106, 1.508], [9.458, 4.51, 10.691], [1.572, 10.109, 1.904], [3.545, 6.554, 0.404], [10.507, 5.592, 7.137], [4.296, 0.364, 2.542], [8.553, 9.414, 8.664], [4.163, 7.538, 5.451], [9.45, 1.738, 0.209], [2.516, 7.772, 3.024], [6.902, 3.775, 9.712], [7.532, 1.472, 2.205], [2.434, 9.886, 4.484], [4.767, 2.14, 5.04], [6.75, 1.085, 10.324], [8.341, 6.582, 3.203], [1.928, 1.578, 3.85], [0.461, 4.558, 3.185], [9.879, 9.776, 4.707], [5.606, 2.909, 0.996], [6.73, 0.43, 4.388], [5.634, 0.312, 8.162], [0.42, 3.26, 6.216], [5.566, 8.521, 0.104], [5.387, 2.761, 7.817], [3.604, 0.888, 9.919], [9.748, 10.617, 2.042], [9.7, 7.889, 6.637]], "Zr": [[7.028, 7.913, 1.708], [6.704, 9.928, 9.493], [2.388, 10.403, 8.974], [8.595, 6.534, 5.416], [5.795, 7.023, 6.749], [1.909, 1.888, 5.944], [7.86, 2.917, 0.626], [9.255, 2.413, 6.116], [6.91, 4.12, 7.759], [9.709, 9.918, 6.858], [0.673, 8.551, 4.08], [9.838, 5.777, 1.82], [6.073, 1.174, 6.41], [4.728, 4.235, 4.713], [5.59, 1.73, 2.996], [3.286, 4.747, 7.938], [4.55, 4.67, 1.38], [1.722, 8.029, 1.185], [5.109, 2.135, 9.712]]}}, "structure_relaxed_by_dft": {"cubic_cell_side_angstrom": 10.698, "positions_angstrom": {"Al": [[4.074, 7.281, 3.657], [2.66, 0.175, 3.009], [7.142, 5.17, 3.135], [2.166, 5.319, 10.464], [6.333, 9.275, 4.39]], "Nb": [[0.645, 4.931, 5.243], [4.275, 7.726, 9.59], [0.197, 0.686, 0.683], [9.404, 8.326, 10.033], [8.593, 0.317, 3.372], [0.817, 7.21, 7.49], [10.138, 4.706, 8.974], [3.342, 9.282, 6.074], [1.918, 3.309, 2.759]], "O": [[5.881, 8.34, 8.353], [8.988, 3.525, 8.025], [3.422, 8.667, 7.931], [0.826, 6.248, 0.572], [2.774, 0.242, 6.968], [7.66, 9.246, 3.108], [2.844, 2.972, 7.246], [7.097, 8.18, 5.611], [2.174, 6.474, 8.881], [3.784, 4.159, 9.918], [6.138, 3.717, 3.367], [0.54, 9.007, 8.278], [5.431, 8.262, 3.177], [10.683, 6.674, 4.707], [8.655, 6.976, 0.586], [7.501, 6.017, 7.232], [1.186, 4.211, 9.277], [6.187, 5.925, 1.701], [8.357, 4.261, 2.14], [9.387, 1.773, 4.239], [9.275, 4.576, 5.209], [2.349, 3.903, 4.704], [3.847, 3.127, 2.773], [4.796, 6.178, 8.626], [7.217, 2.936, 6.123], [4.914, 4.982, 6.608], [2.411, 4.434, 1.312], [2.039, 5.767, 6.421], [7.959, 9.246, 0.354], [8.162, 0.613, 6.694], [6.518, 5.694, 4.79], [5.064, 9.927, 5.643], [0.154, 0.866, 6.596], [10.047, 6.725, 9.107], [1.541, 8.282, 6.012], [10.685, 7.721, 2.394], [0.088, 9.165, 0.153], [2.801, 8.891, 10.321], [4.092, 5.581, 3.304], [0.813, 0.682, 9.623], [1.161, 2.083, 1.485], [9.482, 4.476, 10.69], [1.551, 10.07, 1.935], [3.543, 6.542, 0.409], [10.496, 5.566, 7.119], [4.289, 0.356, 2.513], [8.548, 9.428, 8.658], [4.154, 7.524, 5.444], [9.439, 1.718, 0.215], [2.508, 7.752, 3.025], [6.896, 3.799, 9.707], [7.522, 1.47, 2.197], [2.447, 9.879, 4.468], [4.739, 2.13, 5.035], [6.763, 1.105, 10.3], [8.333, 6.577, 3.205], [1.933, 1.577, 3.838], [0.454, 4.55, 3.172], [9.846, 9.762, 4.709], [5.592, 2.896, 0.989], [6.72, 0.432, 4.382], [5.609, 0.312, 8.165], [0.423, 3.247, 6.184], [5.544, 8.513, 0.124], [5.376, 2.763, 7.811], [3.583, 0.892, 9.913], [9.737, 10.598, 2.041], [9.686, 7.876, 6.652]], "Zr": [[7.028, 7.901, 1.705], [6.699, 9.922, 9.5], [2.373, 10.387, 8.956], [8.581, 6.534, 5.408], [5.787, 7.025, 6.751], [1.921, 1.873, 5.928], [7.854, 2.911, 0.62], [9.229, 2.424, 6.104], [6.884, 4.129, 7.753], [9.681, 9.923, 6.856], [0.672, 8.564, 4.055], [9.832, 5.762, 1.815], [6.048, 1.177, 6.41], [4.722, 4.223, 4.715], [5.579, 1.724, 2.982], [3.28, 4.74, 7.937], [4.553, 4.667, 1.386], [1.728, 8.005, 1.18], [5.093, 2.135, 9.709]]}}, "run_times": ["melt and quench on the learned potential PET-MAD-S 1.6 (with VASP's single points, to correct its pressure), 6 runs (100 to 103 atoms): 5,716 to 7,859 s each on 4 vCPUs (AMD EPYC).", "r²SCAN+rVV10 relaxation in VASP, 6 runs (100 to 103 atoms): 296 to 1,296 s each on 16 vCPUs (AMD EPYC, Intel Xeon).", "r²SCAN response to a field in VASP, 4 runs (100 to 101 atoms): 1,441 to 2,688 s each on 16 vCPUs (AMD EPYC).", "r²SCAN+rVV10 force constants in VASP, 4 runs (100 to 101 atoms): 677 to 1,364 s each on 16 vCPUs (AMD EPYC).", "r²SCAN+rVV10 elastic constants in VASP, 6 runs (100 to 103 atoms): 777 to 1,376 s each on 16 vCPUs (AMD EPYC).", "HSE06 levels in VASP, 4 runs (100 to 101 atoms): 185 to 328 s each on 16 vCPUs (AMD EPYC, Intel Xeon).", "r²SCAN optical spectrum in VASP, 4 runs (100 to 101 atoms): 594 to 937 s each on 16 vCPUs (AMD EPYC, Intel Xeon)."]}